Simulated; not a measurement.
{"formula": "C15H14N2O6", "space_group": "P-1", "property": "orbital make-up of the electronic states", "method": {"name": "r²SCAN+rVV10, with Löwdin's projections of the states", "program": "our DFT code", "known_error": "In our tests on 61 crystals, our DFT code and VASP agreed within 0.05 eV on a centre and 1 point on a share nine times in ten, but another choice of orbitals often changes a share by 10 to 60% of itself, and typically moves a centre by 0.1 eV, or by 0.3 for an early metal's d and 0.7 for a metal's p."}, "notes": ["Our DFT code projects the states on free atoms' orbitals, made orthogonal by Löwdin's method, and our own script averages over energy, so counts and shares are approximate.", "A shell's centre is the mean energy of the middle 80% of its filled states, over all its element's atoms, and its marks are the means around their 10% and 90% points. Its count includes its share of the bonds, so a formally empty shell has one too.", "Energies are from the valence-band top, and states are counted down to −12 eV. A shell may have gaps between its marks, so its centre is a mean and needn't be a level. Weight in a distant band can pull a mark far out, and the centre too.", "The shares of the highest filled and the lowest empty state are means over any states that are degenerate with them. Those within 0.3 eV can differ, since a flatter band nearby can outweigh that state.", "The rest of the states lies in shells that aren't named, such as most elements' outer s, or in no orbital, as between the atoms.", "The remaining notes are on the crystal's structure and ground state.", "In a crystal of molecules, the gap in r²SCAN+rVV10 was typically 35 to 45% narrower than by G₀W₀ in our tests."], "caution": "Some of these results are doubtful; see the notes after them.", "structure": {"cell": {"a": 7.126, "b": 8.954, "c": 10.992, "alpha": 73.4, "beta": 80, "gamma": 74.29}, "sites": [["C", "2i", 0.0131, 0.2152, 0.3863], ["C", "2i", 0.0684, 0.7107, 0.5159], ["C", "2i", 0.0751, 0.881, 0.653], ["C", "2i", 0.2317, 0.8391, 0.0357], ["C", "2i", 0.2491, 0.7352, 0.4526], ["C", "2i", 0.2481, 0.6178, 0.2756], ["C", "2i", 0.2545, 0.9041, 0.5889], ["C", "2i", 0.2617, 0.4069, 0.8864], ["C", "2i", 0.3407, 0.8332, 0.4893], ["C", "2i", 0.3973, 0.2386, 0.9234], ["C", "2i", 0.4002, 0.5677, 0.1718], ["C", "2i", 0.4019, 0.471, 0.774], ["C", "2i", 0.4204, 0.7145, 0.0542], ["C", "2i", 0.4275, 0.187, 0.7976], ["C", "2i", 0.4529, 0.3444, 0.6955], ["H", "2i", -0.0071, 0.6367, 0.4904], ["H", "2i", 0.0042, 0.9374, 0.7292], ["H", "2i", 0.0053, 0.9071, 0.9453], ["H", "2i", 0.1221, 0.4074, 0.8582], ["H", "2i", 0.1527, 0.219, 0.7658], ["H", "2i", 0.2318, 0.4717, 0.9608], ["H", "2i", 0.3262, 0.9782, 0.6184], ["H", "2i", 0.345, 0.1528, 1.0052], ["H", "2i", 0.3571, 0.5942, 0.7187], ["H", "2i", 0.3655, 0.4717, 0.1443], ["H", "2i", 0.3626, 0.3722, 0.6176], ["H", "2i", 0.4431, 0.9104, 0.2073], ["H", "2i", 0.4576, 0.6696, 0.9686], ["H", "2i", 0.4811, 0.8522, 0.4408], ["O", "2i", 0.0723, 0.6241, 0.2845], ["O", "2i", 0.1264, 0.8164, 0.959], ["O", "2i", 0.1789, 0.9482, 0.0905], ["O", "2i", 0.2583, 0.2082, 0.2191], ["O", "2i", 0.2682, 0.1312, 0.7806], ["O", "2i", 0.3036, 0.2856, 0.379], ["N", "2i", 0.2045, 0.2383, 0.3236], ["N", "2i", 0.3411, 0.661, 0.3546]], "relaxed_in": "r²SCAN+rVV10", "starting_structure": "a measured one from the Crystallography Open Database"}, "values": {"filled_shells": {"C 2p": {"electrons_per_atom": 2.6, "centre_eV": -4.96, "lower_mark_eV": -9.1, "upper_mark_eV": -1.6}, "H 1s": {"electrons_per_atom": 0.6, "centre_eV": -5.67, "lower_mark_eV": -9.7, "upper_mark_eV": -2.6}, "O 2p": {"electrons_per_atom": 4.6, "centre_eV": -3.89, "lower_mark_eV": -8.5, "upper_mark_eV": -1.1}, "N 2p": {"electrons_per_atom": 2.6, "centre_eV": -6.59, "lower_mark_eV": -10.0, "upper_mark_eV": -1.1}}, "shares_within_0.3_eV_of_the_valence_band_top_percent": {"C 2p": 47, "O 2p": 25, "N 2p": 22, "H 1s": 3, "the rest": 2}, "shares_within_0.3_eV_of_the_conduction_band_bottom_percent": {"O 2p": 43, "N 2p": 27, "C 2p": 27, "the rest": 3}, "shares_of_the_highest_filled_state_percent": {"C 2p": 52, "N 2p": 22, "O 2p": 21, "H 1s": 3, "the rest": 2}, "shares_of_the_lowest_empty_state_percent": {"O 2p": 43, "C 2p": 28, "N 2p": 27, "the rest": 2}}, "ground_state": {"method": "r²SCAN+rVV10", "program": "our DFT code", "energy_above_hull_meV_per_atom": 288, "magnetic_order": "none"}, "notes_on_the_results": {"notes": ["What a shell has below the lowest energy that is counted, as in the 2s bands of N, O and F, is left out, so its count can be short. That limit may run through a band here, so the marks and centres of N 2p may depend on it."]}, "run_times": {"this_property": ["Our DFT code, r²SCAN+rVV10 single point with density of states (74 atoms, 36 k-points, 336-point k-mesh for the density of states): 6.6 min on 16 vCPUs (Intel Xeon)."]}}